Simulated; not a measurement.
{"formula": "Co2MnIn", "space_group": "P4/mmm", "property": "magnetocrystalline anisotropy and orbital moments", "method": {"name": "r²SCAN with spin–orbit coupling, in the projected form, by second variation, summed by tetrahedra", "program": "dft", "known_error": "On 20 ferromagnetic metals in our tests, given their measured structures and orders, it had the measured easy direction for 16 and the anisotropy constant within a factor of two for 10, but another order can reverse its sign. r²SCAN has no unique form for spins that can tilt. On 60 random magnets with small cells, in the DFT code but with smearing, older PAW data and coarser k-meshes, the spin–orbit part in its multicollinear form, which we trust less, differed from the projected form's by a median of 21%, and had the other sign for 6. In the projected form, second variation came within 10% of self-consistent runs for 56 of the 58 of those that had both."}, "notes": ["The anisotropy is for 0 K, and includes the dipolar energy. We haven't tested the orbital moments against measurements.", "The remaining notes are on the crystal's structure and ground state.", "r²SCAN puts the magnetic metals Cr, Fe and Co too low in energy beside many of their compounds, so one that has been made can seem unstable, most of all where that element is among its competing phases.", "r²SCAN can give a metal moments that are too large, or that the real one lacks, and can choose the wrong order."], "values": {"anisotropy_constant_MJ_per_m3": -0.22, "anisotropy_energy_meV_per_magnetic_atom": -0.025, "easy_plane_at_right_angles_to": "c", "direction_is_clear_of_the_k_point_error": true, "orbital_moments_μB": {"spins along c": {"Co": 0.047, "Mn": 0.012}, "spins along a": {"Co": 0.062, "Mn": 0.016}}}, "structure": {"cell": {"a": 3.019, "c": 5.917}, "sites": [["Co", "2g", 0, 0, 0.2292], ["Mn", "1c", 0.5, 0.5, 0], ["In", "1d", 0.5, 0.5, 0.5]], "relaxed_in": "r²SCAN", "starting_structure": "a calculated one from the Alexandria database"}, "ground_state": {"method": "r²SCAN", "program": "dft", "energy_above_hull_meV_per_atom": 146, "magnetic_order": "antiferromagnetic"}, "notes_on_the_results": {"notes": ["In the calculated order, spins are parallel out to 3.02 Å, and opposed in all of the Co–Co pairs at 3.21 Å and in none at 4.06 Å. The real crystal's pattern can be another.", "Spin–orbit coupling is added to the collinear state by second variation. In r²SCAN the spin moments within atomic spheres are Co ±1.29, Mn ±3.35 μB. The magnetic atoms are taken to be those of Co and Mn.", "The spins lie in the plane at right angles to c. Along c they cost 0.0247 meV per magnetic atom more, so K = −0.220 MJ/m³, to within about 0.066 from the k-points and how they are summed.", "In meV per magnetic atom, the energy along a less that along c is made of +0.059 from spin–orbit coupling in second variation with smearing, +0.015 from removing the smearing and −0.098 from the dipolar fields between the atoms (without a sample's shape). Half the change in each element's spin–orbit energy is Co +0.003, Mn +0.022, In +0.033. That splits what two elements cause together equally between them, and would add up to the first part if second order were exact.", "Orbital moments are means over a site's atoms, projected on orthogonalised (Löwdin) atomic orbitals, in second variation, and positive where parallel to the atom's spin.", "The dipolar part is summed over the spin density of the run without spin–orbit coupling. It leaves out each atom's field on itself, taking an atom to be all the points that lie nearest to it. With touching spheres as the atoms, it would be −0.097 meV per magnetic atom, in place of −0.098.", "In its projected form, r²SCAN sees the spin density only along the direction that is being tested, so a tilt of the spins away from that direction has no exchange field.", "The finest k-mesh has 11,664 points. The directions' energies are summed on it by tetrahedra, which have no smearing but converge more slowly with the k-mesh. The density, the spin and orbital moments and the elements' shares have a Gaussian smearing of 0.1 eV. The PAW data and the cutoff, of 561 eV, are the defaults of the DFT code."]}, "run_times": {"this_property": ["r²SCAN single point (8 atoms, 432 k-points, spin-polarised): 24 s on 4 vCPUs (Intel Xeon).", "NumPy and SciPy, dipolar sum over the spin density: 5 s on 4 vCPUs (Intel Xeon).", "r²SCAN single point with force-theorem magnetic anisotropy, continued from the converged state, 2 runs (8 atoms, 432 k-points, spin-polarised): 6.6 min (3,456-point k-mesh for the non-self-consistent bands) and 12 min (11,664-point k-mesh for the non-self-consistent bands) on 4 vCPUs (Intel Xeon).", "Together these used 77 vCPU-minutes."]}}